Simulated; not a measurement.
{"formula": "CsScTeSe", "space_group": "R3m", "property": "relaxed structure and formation energy", "method": {"name": "r²SCAN+rVV10", "program": "dft"}, "notes": ["A learned potential took the relaxation's first steps, and DFT finished it. No distortion of lower symmetry was looked for, except any that an order of spins or orbitals brings, so the crystal may be unstable against one.", "The values with spin–orbit coupling rest on a further run, with no atom moved. All the others leave it out.", "The hull is built from a list of measured and predicted phases of these elements, in the same method. Most of those were relaxed by a learned potential and then loosely by DFT, which in a few left the potential's cell as it was.", "In our tests the cohesive energies of 22 transition metals missed by 0.4 eV per atom on average, and a compound carries its elements' errors in proportion.", "Our list of phases has no other structure of this formula, so none was compared.", "Without spin–orbit coupling, a narrow gap in r²SCAN+rVV10 of a compound of Sb, Te, Hg or Tl can be too wide as well as too narrow.", "With spin–orbit coupling a gap in r²SCAN+rVV10 is usually too narrow, so it needn't be nearer the real one than the gap without."], "values": {"formation_energy_eV_per_atom": -1.656, "energy_above_hull_meV_per_atom": 20, "cohesive_energy_eV_per_atom": 4.21, "band_gap_eV": 1.15, "gap_is_direct": false, "least_direct_gap_eV": 1.65, "density_g_per_cm3": 5.0, "volume_Å3_per_atom": 31.92, "magnetic_order": "none", "formation_energy_with_spin_orbit_eV_per_atom": -1.652, "band_gap_with_spin_orbit_eV": 0.91, "least_direct_gap_with_spin_orbit_eV": 1.4, "dimensions_of_bonding": 3, "is_polar": true, "nearest_neighbours_Å": {"Sc–Se": 2.77, "Sc–Te": 2.93, "Cs–Se": 3.54}, "neighbours": {"Cs": "3 Se at 3.54 Å and 3 Te at 3.74 Å [distorted CsSe₃Te₃ trigonal prism]", "Sc": "3 Se at 2.77 Å and 3 Te at 2.93 Å [ScSe₃Te₃ octahedron, angles 86 to 97°]", "Te": "3 Sc at 2.93 Å and 3 Cs at 3.74 Å", "Se": "3 Sc at 2.77 Å and 3 Cs at 3.54 Å"}, "lowest_mixture_of_other_formulas": [{"formula": "CsScSe2", "space_group": "P6_3/mmc", "share_of_atoms": 0.5, "formation_energy_eV_per_atom": -1.867, "structure_is_from": "Alexandria"}, {"formula": "CsScTe2", "space_group": "P6_3/mmc", "share_of_atoms": 0.5, "formation_energy_eV_per_atom": -1.485, "structure_is_from": "Alexandria"}], "energy_above_that_mixture_meV_per_atom": 20}, "structure": {"cell": {"a": 4.148, "c": 25.701}, "sites": [["Cs", "3a", 0, 0, 0], ["Sc", "3a", 0, 0, 0.1778], ["Te", "3a", 0, 0, 0.7785], ["Se", "3a", 0, 0, 0.5653]], "relaxed_in": "r²SCAN+rVV10", "before_relaxation": {"source": "a calculated one from the Alexandria database", "space_group": "R3m", "cell": {"a": 4.206, "c": 25.836}, "sites": [["Cs", "3a", 0, 0, 0], ["Sc", "3a", 0, 0, 0.1778], ["Te", "3a", 0, 0, 0.7789], ["Se", "3a", 0, 0, 0.5647]]}}, "notes_on_the_results": {"notes": ["Through its 3 Te and 3 Se, Sc shares edges with 6 Sc. That count leaves out Cs.", "The formation energy is relative to bcc Cs, hcp Sc (ferromagnetic in r²SCAN+rVV10, unlike the real metal; the moments lower that metal by about 40 meV per Sc atom), trigonal Te and trigonal Se.", "No moments survive from a start with parallel spins.", "The band gap is indirect, from Γ to the zone-boundary point k = (0, 0.5, 1). The least direct gap lies at Γ. Here k is in the reciprocal axes of the conventional cell."], "on_the_method": {"known_error": "On compounds with a large volume per atom in our tests, it missed measured formation enthalpies by 0.06 eV per atom and volumes by 1.7% on average. Its competing phases and elements may have used any of our builds. Put on one zero, their energies agreed within 0.13 meV per atom in nine of ten, but about one magnetic run in fifty ended in another state."}}, "run_times": {"relaxation_and_ground_state": ["The learned potential PET-MAD, first guess at the structure, which DFT may not use (4 atoms): 12 s on 4 vCPUs (AMD EPYC).", "r²SCAN+rVV10 single point, 3 runs (4 atoms): from 7 s (392 k-points) to 12 s (100 k-points, spin-polarised) on 4 vCPUs (Intel Xeon), summing to 28 s.", "r²SCAN+rVV10 relaxation (4 atoms, 100 k-points, 5 steps): 6 s on 4 vCPUs (Intel Xeon).", "r²SCAN+rVV10 single point with band energies, 2 runs (4 atoms, 100 k-points): 4 s (bands at 15 k-points) and 16 s (bands at 50 k-points) on 4 vCPUs (Intel Xeon).", "r²SCAN+rVV10+SOC single point with band energies (4 atoms, 50 k-points, bands at 8 k-points): 18 s on 4 vCPUs (Intel Xeon).", "r²SCAN+rVV10+SOC single point with band energies (4 atoms, 50 k-points, with a search for the band edges over many further k-points): 4 s on 16 vCPUs (AMD EPYC).", "Together these used 6.7 vCPU-minutes."]}}